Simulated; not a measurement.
{"material": "amorphous SiO₂/largely crystalline HfO₂ with an oxide layer of 50% Cs and 50% Te", "family": "dipole layers between amorphous silica and largely crystalline hafnia", "design": {"dopant": "Te", "codopant": "Cs", "share": 50}, "added_cations_1e14_per_cm2": {"Cs": 3.63, "Te": 3.63}, "method": "Learned potentials made this structure. NEP89 quenched the two films, and PET-MAD relaxed them, and then, with every mass set to 25 u, melted the middle of the stack at 5000 K, held it at 3200 K for 4.5 ps, cooled it to 1400 K in 9 ps and then to 100 K, and relaxed it. r²SCAN at 500 eV (PAW, Γ point, dipole correction) then relaxed it for up to 12 steps, towards 0.12 eV/Å. Atoms tagged 0 stayed where the potentials put them, and those tagged 2 moved as one body. The undoped stacks' and crystalline oxides' values were calculated beforehand in the DFT code, with the same PAW files. A threshold shift is the vacuum step of a blank, which is the same stack with a layer of HfO₂, less this stack's.", "check_against_measurements": "This method missed its check: for six elements, differences between mean shifts were 0.32 V off, where 0.25 was allowed and predicting no change gives 0.44. That supports a large change's direction, and not its size. The other quantities are unchecked. No measured shift was compared for Cs. No measured shift was compared for Te.", "limits": "There is no silicon channel, gate metal or fixed charge, and the layer was put at the interface by hand. The potentials have no explicit long-range electrostatics. PET-MAD's energies favour large dipoles more than r²SCAN's do, so it probably exaggerates differences between layers. The slab's free faces can set its gap. The melt's height is fixed by an assumed volume for each oxide, which the added thickness mostly repeats.", "note": "This is one small glass. Its step scatters from glass to glass by 0.6 to 1.2 V, depending on the layer, so only the mean of many is a prediction. A state's shares are as the DFT code divides it among the atoms, and another division would give other shares.", "zero_of_the_shifts": "The blank only adds HfO₂ to HfO₂, which should shift nothing, yet its vacuum step lies 0.26 ± 0.05 V from that of the stack with no layer, for an unknown cause. So the zero of these shifts is unsure by about that much, and those from the blank were mostly more negative than the measured ones.", "threshold_shift_of_all_cells_V": {"mean": -1.445, "standard_error": 0.093, "cells": 127, "mean_from_the_stack_with_no_layer": -1.183}, "r2SCAN": {"vacuum_step_hafnia_less_silica_eV": -1.31, "slab_gap_eV": 3.962, "highest_filled_state_shares": {"O": 0.94, "Si": 0.05, "Hf": 0.0, "Cs": 0.01, "Te": 0.0}, "lowest_empty_state_shares": {"O": 0.44, "Si": 0.01, "Hf": 0.05, "Cs": 0.01, "Te": 0.49}, "threshold_shift_V": -0.618, "largest_force_left_eV_per_angstrom": 0.993, "dopants": {"Cs": {"effective_coordination_number": 5.53, "oxygen_bond_angstrom": 3.09, "share_of_its_oxygens_on_Si": 0.29, "share_of_its_oxygens_on_Hf": 0.52}, "Te": {"effective_coordination_number": 2.97, "oxygen_bond_angstrom": 1.895, "share_of_its_oxygens_on_Si": 0.17, "share_of_its_oxygens_on_Hf": 0.5}}, "Si_O_Si_bridges": 47, "oxygens_on_one_Si": 3, "O_O_bonds": 0}, "structure_from_the_learned_potentials": {"cell_angstrom": [10.5, 10.5, 30.0], "elements": "O O O O Si O O Si Si Si O O Si O O O O Si Si O O O O O Si Si O Si O O O O O Si Si Si O Si Si Si Si O O O O O O Si O O O O O O O O O O Si Si Si O O Si O O Si O O O Si O O O O O Hf O O Hf O O O O Hf O O O O O O O Hf O Hf O Hf O O Hf O O Hf Hf Hf Hf O Hf Hf O O Hf O O Hf O O O O O O Hf Hf O Hf O O O O O Hf Hf Hf O O Hf O Hf O O Hf O O O Cs Te O Cs O Cs O Te O Te O Te O Cs O O O O", "tags": "101101000001100010010001011001010111111110001101100101011110111010010001211112222122122111112211122211121112211212122121211121121212222212211222111111111111111111", "positions_angstrom": [[2.204, 7.009, 10.441], [8.428, 9.501, 7.266], [1.166, 2.453, 9.53], [1.422, 8.87, 12.216], [6.46, 1.243, 5.79], [8.255, 7.528, 11.872], [7.334, 5.438, 5.507], [0.918, 10.482, 6.304], [5.293, 10.36, 8.035], [8.407, 6.592, 5.965], [3.147, 2.494, 5.873], [8.668, 6.909, 14.368], [6.991, 7.945, 10.963], [2.041, 4.934, 5.843], [6.105, 4.55, 7.757], [6.341, 0.931, 7.382], [5.09, 10.301, 9.609], [0.314, 2.493, 8.117], [7.405, 8.448, 7.962], [1.753, 9.96, 9.867], [0.814, 1.424, 7.026], [8.409, 8.034, 5.135], [5.873, 8.886, 7.573], [4.688, 4.949, 10.124], [0.693, 5.272, 6.711], [5.141, 10.329, 11.207], [5.493, 1.344, 11.698], [3.574, 0.929, 5.918], [9.287, 2.164, 8.51], [5.25, 2.599, 9.314], [3.861, 0.274, 7.394], [3.672, 10.011, 11.778], [2.281, 0.068, 5.406], [0.447, 9.426, 9.054], [2.025, 7.34, 12.043], [0.164, 5.077, 11.851], [6.705, 5.642, 12.891], [0.923, 6.597, 9.481], [8.976, 1.263, 9.804], [8.213, 6.281, 13.014], [2.109, 10.124, 11.428], [7.872, 6.982, 7.457], [10.147, 10.115, 5.356], [5.003, 0.852, 5.12], [6.208, 9.213, 11.704], [0.011, 7.936, 9.46], [0.218, 3.897, 7.376], [6.206, 2.342, 10.594], [1.605, 1.109, 11.889], [9.927, 5.966, 5.94], [1.153, 6.205, 7.938], [6.023, 6.701, 10.789], [7.592, 0.254, 5.13], [9.707, 1.831, 11.154], [3.555, 4.084, 7.884], [7.424, 1.337, 10.135], [3.381, 7.338, 12.94], [6.631, 3.758, 11.223], [0.766, 2.286, 11.112], [6.264, 4.364, 6.125], [5.743, 5.184, 11.475], [9.69, 10.338, 9.525], [0.154, 5.398, 10.248], [4.898, 4.13, 8.797], [0.913, 3.625, 11.998], [6.743, 2.852, 5.675], [3.355, 4.049, 6.258], [1.013, 6.229, 12.618], [0.94, 9.397, 7.508], [4.732, 4.597, 5.57], [8.635, 9.6, 5.657], [7.518, 8.525, 9.558], [4.589, 9.496, 23.065], [3.265, 9.468, 19.264], [4.498, 0.612, 17.283], [8.486, 4.204, 21.167], [9.824, 4.163, 19.491], [7.358, 0.75, 24.824], [2.06, 9.494, 22.858], [0.818, 2.496, 24.447], [7.357, 7.752, 24.836], [0.758, 5.943, 18.983], [7.357, 4.245, 24.831], [4.914, 4.25, 24.873], [4.494, 0.75, 19.354], [4.914, 7.744, 24.876], [4.593, 2.498, 23.06], [8.485, 7.767, 21.22], [8.45, 0.772, 21.121], [8.704, 6.0, 19.305], [3.274, 4.283, 21.149], [1.762, 9.981, 16.451], [6.062, 2.497, 24.453], [9.836, 9.496, 23.068], [4.476, 4.29, 19.389], [8.415, 9.392, 19.225], [7.032, 2.556, 20.674], [4.916, 0.749, 24.876], [7.309, 6.005, 22.875], [6.061, 9.496, 24.456], [0.155, 4.016, 17.462], [5.813, 5.925, 19.032], [9.499, 0.737, 19.293], [0.812, 5.997, 24.449], [1.978, 2.608, 20.78], [2.017, 9.375, 20.781], [9.678, 0.498, 17.259], [3.474, 7.747, 23.344], [6.057, 5.998, 24.456], [0.37, 9.869, 19.803], [10.308, 8.106, 17.582], [8.722, 7.748, 23.358], [3.27, 2.46, 19.322], [7.307, 9.498, 22.871], [7.124, 5.974, 20.684], [4.591, 5.999, 23.056], [10.17, 4.25, 24.878], [8.427, 2.598, 19.102], [2.111, 7.75, 24.822], [5.879, 0.831, 20.917], [9.838, 6.0, 23.063], [1.966, 6.032, 20.748], [7.052, 9.512, 20.734], [2.955, 0.731, 21.185], [3.477, 4.248, 23.341], [5.995, 7.706, 20.879], [5.712, 2.602, 19.022], [2.064, 2.499, 22.858], [3.29, 7.753, 21.223], [2.111, 4.244, 24.816], [4.61, 7.788, 19.347], [3.479, 0.747, 23.342], [8.725, 4.249, 23.356], [10.171, 0.748, 24.876], [9.84, 2.5, 23.064], [0.816, 9.494, 24.448], [0.753, 4.337, 20.912], [8.728, 0.748, 23.353], [2.111, 0.745, 24.812], [5.931, 4.274, 20.938], [9.762, 7.837, 19.565], [2.061, 6.003, 22.863], [10.168, 7.745, 24.88], [7.313, 2.503, 22.87], [7.078, 2.098, 16.499], [1.514, 5.341, 17.232], [4.596, 8.025, 17.258], [7.376, 6.972, 16.691], [6.337, 9.742, 15.648], [2.399, 2.18, 15.054], [9.192, 5.066, 12.447], [4.561, 9.572, 16.138], [0.753, 7.656, 20.904], [4.201, 5.949, 14.041], [0.363, 2.166, 19.73], [0.006, 9.518, 16.339], [3.337, 6.144, 19.309], [8.471, 9.984, 13.414], [4.423, 4.844, 12.521], [3.036, 4.316, 17.59], [5.762, 9.556, 19.18], [2.787, 5.055, 14.772]]}, "structure_after_r2SCAN": {"cell_angstrom": [10.5, 10.5, 30.0], "elements": "O O O O Si O O Si Si Si O O Si O O O O Si Si O O O O O Si Si O Si O O O O O Si Si Si O Si Si Si Si O O O O O O Si O O O O O O O O O O Si Si Si O O Si O O Si O O O Si O O O O O Hf O O Hf O O O O Hf O O O O O O O Hf O Hf O Hf O O Hf O O Hf Hf Hf Hf O Hf Hf O O Hf O O Hf O O O O O O Hf Hf O Hf O O O O O Hf Hf Hf O O Hf O Hf O O Hf O O O Cs Te O Cs O Cs O Te O Te O Te O Cs O O O O", "tags": "101101000001100010010001011001010111111110001101100101011110111010010001211112222122122111112211122211121112211212122121211121121212222212211222111111111111111111", "positions_angstrom": [[2.216, 7.006, 10.441], [8.428, 9.501, 7.266], [1.187, 2.48, 9.511], [1.403, 8.908, 12.157], [6.46, 1.243, 5.79], [8.28, 7.494, 11.944], [7.334, 5.438, 5.507], [0.918, 10.482, 6.304], [5.293, 10.36, 8.035], [8.407, 6.592, 5.965], [3.147, 2.494, 5.873], [8.622, 6.838, 14.5], [7.036, 7.966, 11.016], [2.041, 4.934, 5.843], [6.105, 4.55, 7.757], [6.341, 0.931, 7.382], [5.146, 10.3, 9.614], [0.314, 2.493, 8.117], [7.405, 8.448, 7.962], [1.797, 9.975, 9.827], [0.814, 1.424, 7.026], [8.409, 8.034, 5.135], [5.873, 8.886, 7.573], [4.688, 4.984, 10.112], [0.693, 5.272, 6.711], [5.187, 10.334, 11.218], [5.48, 1.359, 11.695], [3.574, 0.929, 5.918], [9.287, 2.164, 8.51], [5.253, 2.611, 9.324], [3.861, 0.274, 7.394], [3.708, 9.973, 11.736], [2.281, 0.068, 5.406], [0.466, 9.446, 9.057], [2.042, 7.38, 12.034], [0.201, 5.097, 11.866], [6.765, 5.573, 12.938], [0.924, 6.61, 9.482], [8.994, 1.288, 9.827], [8.248, 6.253, 13.097], [2.157, 10.146, 11.386], [7.872, 6.982, 7.457], [10.147, 10.115, 5.356], [5.003, 0.852, 5.12], [6.294, 9.262, 11.738], [0.026, 7.957, 9.468], [0.218, 3.897, 7.376], [6.205, 2.35, 10.61], [1.647, 1.123, 11.84], [9.927, 5.966, 5.94], [1.153, 6.205, 7.938], [6.019, 6.747, 10.902], [7.592, 0.254, 5.13], [9.746, 1.881, 11.152], [3.555, 4.084, 7.884], [7.446, 1.37, 10.166], [3.34, 7.506, 12.981], [6.6, 3.774, 11.241], [0.813, 2.315, 11.1], [6.264, 4.364, 6.125], [5.737, 5.2, 11.475], [9.71, 10.356, 9.557], [0.13, 5.439, 10.271], [4.898, 4.13, 8.797], [0.972, 3.66, 11.974], [6.743, 2.852, 5.675], [3.355, 4.049, 6.258], [1.044, 6.262, 12.635], [0.94, 9.397, 7.508], [4.732, 4.597, 5.57], [8.635, 9.6, 5.657], [7.537, 8.478, 9.569], [6.99, 10.662, 23.52], [5.638, 10.605, 19.707], [6.888, 1.708, 17.784], [10.866, 5.354, 21.641], [12.131, 5.287, 19.923], [9.759, 1.916, 25.28], [4.461, 10.661, 23.314], [3.219, 3.663, 24.902], [9.759, 8.919, 25.291], [3.195, 7.408, 19.383], [9.759, 5.412, 25.286], [7.316, 5.417, 25.328], [6.908, 1.919, 19.867], [7.316, 8.911, 25.331], [6.995, 3.665, 23.515], [10.892, 8.913, 21.653], [10.866, 1.935, 21.585], [11.09, 7.121, 19.764], [5.658, 5.424, 21.636], [3.606, 10.69, 16.319], [8.464, 3.663, 24.908], [12.238, 10.662, 23.523], [6.914, 5.462, 19.934], [10.787, 10.574, 19.698], [9.434, 3.69, 21.161], [7.317, 1.915, 25.331], [9.71, 7.172, 23.33], [8.463, 10.662, 24.912], [2.334, 5.38, 17.963], [8.253, 7.063, 19.506], [11.875, 1.862, 19.724], [3.214, 7.163, 24.904], [4.371, 3.784, 21.201], [4.386, 10.535, 21.22], [12.0, 1.665, 17.681], [5.876, 8.913, 23.799], [8.459, 7.164, 24.912], [2.776, 10.958, 20.118], [12.249, 9.181, 17.883], [11.123, 8.915, 23.813], [5.64, 3.683, 19.706], [9.709, 10.664, 23.326], [9.545, 7.138, 21.15], [6.993, 7.165, 23.512], [12.571, 5.417, 25.333], [10.803, 3.732, 19.565], [4.512, 8.916, 25.278], [8.28, 1.983, 21.439], [12.239, 7.167, 23.518], [4.332, 7.223, 21.176], [9.455, 10.661, 21.211], [5.364, 1.912, 21.599], [5.879, 5.414, 23.796], [8.397, 8.854, 21.364], [8.1, 3.718, 19.537], [4.466, 3.666, 23.314], [5.676, 8.941, 21.673], [4.512, 5.41, 25.271], [7.007, 8.942, 19.855], [5.881, 1.913, 23.797], [11.127, 5.415, 23.811], [12.572, 1.915, 25.331], [12.242, 3.667, 23.519], [3.218, 10.661, 24.904], [3.155, 5.522, 21.222], [11.129, 1.914, 23.808], [4.512, 1.911, 25.268], [8.32, 5.428, 21.429], [12.168, 8.988, 19.975], [4.463, 7.17, 23.318], [12.57, 8.911, 25.335], [9.714, 3.669, 23.325], [9.432, 3.235, 16.661], [3.682, 6.677, 17.551], [7.047, 9.113, 17.784], [9.547, 7.518, 16.877], [8.694, 10.77, 16.139], [4.205, 3.13, 16.778], [9.259, 5.059, 12.539], [6.941, 10.643, 16.679], [3.124, 8.848, 21.418], [4.662, 6.45, 13.927], [2.776, 3.27, 20.136], [1.81, 10.578, 16.62], [5.799, 7.246, 19.842], [9.279, 9.853, 13.347], [4.441, 5.106, 12.581], [5.177, 5.668, 17.913], [8.128, 10.728, 19.701], [3.664, 5.658, 15.306]]}, "run_times": ["melt and quench of 2 cells with the learned potential PET-MAD, 64 runs (162 atoms): 2,031 to 5,428 s each on 4 vCPUs (AMD EPYC, Intel Xeon).", "r²SCAN relaxation, 127 runs (162 atoms): 138 to 1,164 s each on 16 vCPUs (AMD EPYC, Intel Xeon).", "HSE06 single point, 4 runs (162 atoms): 661 to 1,314 s each on 16 vCPUs (AMD EPYC, Intel Xeon)."]}